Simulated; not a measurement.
{"formula": "Cd2Si(P2O7)2", "space_group": "C2/c", "property": "effective masses", "method": {"name": "r²SCAN without spin–orbit coupling or phonons, as the bare bands' conductivity masses, averaged over each edge's carriers at 300 K", "program": "The DFT code and BoltzTraP2 26.3.1", "known_error": "We have no test on bands as narrow as its holes', whose masses depend strongly on the functional, and whose real carriers often hop as small polarons, while in our tests the electrons' masses of 12 semiconductors were 8% off HSE06's."}, "notes": ["A carrier's mass is the harmonic mean over directions.", "The distance to the next band is the least at one k-point, among the states within 0.1 eV of the edge.", "Values are capped at 50 mₑ. A heavier mass is only rough, and the interpolation's noise can make it far too light.", "Coordinates of k are in the reciprocal axes of the conventional cell.", "The remaining notes are on the crystal's structure and ground state.", "The gap in r²SCAN is typically 20 to 30% too narrow, by our tests."], "caution": "The crystal's structure or ground state is in some doubt; see the notes after the results.", "structure": {"cell": {"a": 17.321, "b": 5.171, "c": 12.545, "beta": 103.38}, "sites": [["Cd", "8f", 0.2446, 0.1561, 0.1317], ["Si", "4e", 0, 0.8588, 0.25], ["P", "8f", 0.118, 0.3543, 0.6295], ["P", "8f", 0.1314, 0.1746, 0.4139], ["O", "8f", 0.0415, 0.3237, 0.6751], ["O", "8f", 0.0636, 0.04, 0.3285], ["O", "8f", 0.089, 0.2114, 0.5139], ["O", "8f", 0.1323, 0.3663, 0.1146], ["O", "8f", 0.1476, 0.431, 0.3704], ["O", "8f", 0.1863, 0.1993, 0.6974], ["O", "8f", 0.2, 0.0086, 0.9508]], "relaxed_in": "r²SCAN", "starting_structure": "a calculated one from the Materials Project"}, "values": {"electron_mass_mₑ": 0.57, "electron_masses_by_direction_mₑ": {"at 10° from c": 0.55, "along b": 0.56, "at 10° from the normal to the bc plane": 0.63}, "electron_density_of_states_mass_mₑ": 0.56, "effective_density_of_conduction_states_at_300_K_per_cm3": 1.1e+19, "conduction_bottom_at": "Γ", "distance_to_the_next_conduction_band_eV": 0.79, "hole_mass_mₑ": 11, "hole_masses_by_direction_mₑ": {"along b": 4.5, "at 3° from a": 18, "at 3° from the normal to the ab plane": "over 50"}, "hole_density_of_states_mass_mₑ": 14, "effective_density_of_valence_states_at_300_K_per_cm3": 1.3e+21, "valence_top_at": "zone-boundary point k = (0.5, 0.5, 0)", "distance_to_the_next_valence_band_eV": 0.0}, "ground_state": {"method": "r²SCAN", "program": "dft", "energy_above_hull_meV_per_atom": 4, "magnetic_order": "none"}, "notes_on_the_results": {"notes": ["Holes, whose edge lies at the zone-boundary point k = (0.5, 0.5, 0): 4.54 mₑ along b, 18.3 at 3° from a and 94 at 3° from the normal to the ab plane, with a harmonic mean of 10.5. Their density-of-states mass, with all bands and valleys, is 13.6 mₑ. At the edge's own wavevector, the next band lies 0.03 eV lower. Among the states within 0.1 eV of the edge, that vertical distance falls to zero.", "The remaining notes are on the crystal's structure and ground state.", "Learned potentials relaxed some other structures of this formula and put them higher, and DFT didn't calculate them, so one may still be lower."]}, "run_times": {"this_property": ["r²SCAN single point with band energies, 7 runs (42 atoms, 25 k-points): from 7 s (bands at 1 k-point) to 2.2 min (bands at 320 k-points) on 16 vCPUs (AMD EPYC), summing to 6.6 min.", "BoltzTraP2, band interpolation and Boltzmann transport (42 atoms, 10 bands, 400 irreducible k-points): 15 s on 4 vCPUs (AMD EPYC).", "Together these used 1.8 vCPU-hours."]}}